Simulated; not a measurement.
{"formula": "Co2TiSn", "space_group": "Fm-3m", "property": "pair of antisites", "of": {"defect": "Sn and Ti on each other's sites", "charge": 0}, "method": {"name": "r²SCAN supercell, relaxed in a fixed cell", "program": "dft", "known_error": "It wasn't checked against measurement; in our tests larger cells changed it by up to 0.52 eV, and may change it by more where the two atoms aren't neighbours or leave their sites."}, "notes": ["Two nearby atoms of unlike elements, from among Co, Sn and Ti, were exchanged in a ferromagnetic supercell of 64 atoms that repeats every 10.5 Å, and all atoms were relaxed in the fixed cell.", "The values leave out spin–orbit coupling.", "The remaining notes are on the crystal's structure and ground state.", "r²SCAN can give a metal moments that are too large, or that the real one lacks, and can choose the wrong order."], "structure": {"cell": {"a": 6.056}, "sites": [["Co", "8c", 0.25, 0.25, 0.25], ["Ti", "4a", 0, 0, 0], ["Sn", "4b", 0.5, 0.5, 0.5]], "relaxed_in": "r²SCAN", "starting_structure": "a measured one from the Crystallography Open Database"}, "values": {"energy_to_exchange_two_nearby_atoms_eV": 2.23}, "ground_state": {"method": "r²SCAN", "program": "dft", "energy_above_hull_meV_per_atom": 0, "magnetic_order": "ferromagnetic"}, "notes_on_the_results": {"notes": ["The cheapest pair is Sn–Ti (3.03 Å), whose exchange takes 2.23 eV.", "The mean distance to the atoms that were nearest to each site goes from 2.62 to 2.53 Å with Ti on Sn's site (8 Co) and from 2.62 to 2.63 Å with Sn on Ti's site (8 Co).", "The exchanged atoms' moments: Ti −0.4 μB, against −0.2 on its own site. Each is counted in a sphere whose size follows the atom's shortest bond, so part of a change can come from that.", "A learned potential (PET-OMat) gave DFT its first guesses, and found no other low minimum by pushing the atoms around this pair, leaving aside any in which it goes back. Also relaxed: Co–Ti (2.62 Å), 0.75 eV higher. That comparison is only on the relaxation's coarser k-points. A further pair was relaxed only with that potential, which puts Co–Sn (2.62 Å) higher, though it can misrank them."]}, "run_times": {"this_property": ["The learned potential PET-OMat, relaxations of a supercell with an antisite pair (64 atoms, 3 defect positions): 28 s on 16 vCPUs (AMD EPYC).", "r²SCAN relaxation in a fixed cell, 3 runs (64 atoms, 3×3×3 k-mesh, spin-polarised): from 72 s (4 steps) to 1.9 min (5 steps) on 16 vCPUs (AMD EPYC), summing to 4.5 min.", "r²SCAN single point, 6 runs (64 atoms, spin-polarised): from 55 s (3×3×3 k-mesh) to 5.1 min (6×6×6 k-mesh) on 16 vCPUs (AMD EPYC), summing to 11 min.", "r²SCAN single point, 2 runs (4 atoms, spin-polarised): 5 s (432 k-points) and 10 s (3,456 k-points) on 4 vCPUs (AMD EPYC).", "Together these used 4.3 vCPU-hours.", "Its runs, timed or not, include those on the perfect crystal."]}}